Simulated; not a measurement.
{"formula": "HgZnS2", "space_group": "Cm", "property": "Seebeck coefficient against doping and temperature", "of": {"carriers": "holes"}, "method": {"name": "Boltzmann equation at a constant relaxation time, on r²SCAN's bands with spin–orbit coupling", "program": "The DFT code and BoltzTraP2 26.3.1", "known_error": "In our tests on 18 doped crystals with gaps under 1 eV in r²SCAN, it missed 76 measured coefficients by 24 μV/K in the median, and nine in ten by under 100."}, "notes": ["BoltzTraP2 interpolated the bands from 359 k-points that symmetry leaves distinct, and misses further points near the edges by about 2 meV.", "Each mass is that of one parabolic band with as many holes and the same conductivity or Seebeck coefficient. Those are of the holes alone, and count the undoped crystal's own among them.", "The values without an axis are for grains of all orientations side by side. In so low a symmetry the axes are the conductivity's principal ones, which are found anew at each doping and temperature.", "While one sign of carrier conducts, the coefficient depends on how the relaxation time changes with energy, and not on its length. The second set of values has scattering in proportion to the density of states, which in doped crystals missed measurements by more, nearly always falling short, and sometimes had the wrong sign.", "Doping only moves the Fermi level in the static crystal's bands, which is crude at 10²¹ per cm³. Phonon drag and polarons are left out, and whether the crystal can be so doped or so heated isn't calculated."], "caution": "Some of these results are doubtful; see the notes after them.", "structure": {"cell": {"a": 13.21, "b": 3.96, "c": 6.98, "beta": 99.4}, "sites": [["Hg", "2a", 0, 0, 0], ["Hg", "2a", 0.2428, 0, 0.7271], ["Zn", "2a", 0.4916, 0, 0.4785], ["Zn", "2a", 0.7483, 0, 0.2392], ["S", "2a", 0.1968, 0, 0.0686], ["S", "2a", 0.4386, 0, 0.7799], ["S", "2a", 0.6703, 0, 0.5165], ["S", "2a", 0.9279, 0, 0.317]], "relaxed_in": "r²SCAN", "starting_structure": "a calculated one from the Alexandria database"}, "values": {"net_doping_per_cm3": [1e+18, 1e+19, 1e+20, 1e+21], "seebeck_coefficient_microvolt_per_K": {"300 K": [480, 287, 136, 61], "600 K": [619, 423, 242, 108], "900 K": [593, 499, 309, 145]}, "seebeck_coefficient_with_scattering_by_density_of_states_microvolt_per_K": {"300 K": [402, 210, 56, 25], "600 K": [512, 319, 140, 50], "900 K": [-317, 362, 207, 78]}, "seebeck_coefficient_by_axis_microvolt_per_K": {"best conducting": {"300 K": [463, 270, 113, 56], "600 K": [590, 394, 215, 103], "900 K": [605, 477, 289, 140]}, "second": {"300 K": [502, 309, 154, 61], "600 K": [639, 443, 258, 104], "900 K": [586, 505, 313, 136]}, "third": {"300 K": [568, 376, 210, 70], "600 K": [692, 494, 298, 125], "900 K": [577, 546, 350, 164]}}, "conductivity_over_relaxation_time_1e18_per_ohm_m_s": {"300 K": [0.045, 0.44, 3.7, 28], "600 K": [0.035, 0.35, 3.3, 27], "900 K": [0.033, 0.3, 2.9, 26]}, "conductivity_over_relaxation_time_by_axis_1e18_per_ohm_m_s": {"best conducting": {"300 K": [0.095, 0.91, 6.8, 36], "600 K": [0.06, 0.59, 5.2, 35], "900 K": [0.049, 0.45, 4.3, 34]}, "second": {"300 K": [0.031, 0.31, 2.9, 28], "600 K": [0.029, 0.29, 2.8, 26], "900 K": [0.029, 0.26, 2.6, 24]}, "third": {"300 K": [0.01, 0.11, 1.4, 20], "600 K": [0.016, 0.16, 1.7, 20], "900 K": [0.021, 0.18, 1.9, 20]}}, "undoped_seebeck_coefficient_microvolt_per_K": {"600 K": -523, "900 K": -348}, "undoped_seebeck_coefficient_with_scattering_by_density_of_states_microvolt_per_K": {"600 K": -740, "900 K": -486}, "undoped_seebeck_coefficient_by_axis_microvolt_per_K": {"best conducting": {"600 K": -372, "900 K": -267}, "second": {"600 K": -602, "900 K": -392}, "third": {"600 K": -626, "900 K": -397}}, "undoped_conductivity_over_relaxation_time_1e18_per_ohm_m_s": {"600 K": 0.00069, "900 K": 0.024}, "undoped_conductivity_over_relaxation_time_by_axis_1e18_per_ohm_m_s": {"best conducting": {"600 K": 0.00078, "900 K": 0.026}, "second": {"600 K": 0.00068, "900 K": 0.024}, "third": {"600 K": 0.00062, "900 K": 0.022}}, "undoped_carriers_of_each_sign_per_cm3": {"600 K": 3000000000000000.0, "900 K": 1.2e+17}, "fermi_level_below_the_valence_band_top_eV": {"300 K": [-0.08, -0.02, 0.07, 0.23], "600 K": [-0.23, -0.11, 0.02, 0.22], "900 K": [-0.41, -0.23, -0.05, 0.19]}, "conductivity_mass_in_electron_masses": {"300 K": [0.62, 0.64, 0.76, 1.0], "600 K": [0.81, 0.81, 0.87, 1.0], "900 K": [0.94, 0.94, 0.96, 1.1]}, "seebeck_mass_in_electron_masses": {"300 K": [0.9, 0.92, 1.1, 2.1], "600 K": [1.3, 1.3, 1.5, 2.0], "900 K": [1.6, 1.6, 1.7, 1.9]}, "highest_power_factor_over_relaxation_time_1e10_W_per_m_K2_s": {"300 K": 10, "600 K": 32, "900 K": 54}, "doping_at_that_power_factor_per_cm3": {"300 K": 1e+21, "600 K": 9e+20, "900 K": 1e+21}, "seebeck_coefficient_at_that_power_factor_microvolt_per_K": {"300 K": 62, "600 K": 114, "900 K": 145}, "with_a_coefficient_of_at_least_100_microvolt_per_K": {"highest_power_factor_over_relaxation_time_1e10_W_per_m_K2_s": {"300 K": 8.6}, "doping_at_that_power_factor_per_cm3": {"300 K": 3e+20}, "seebeck_coefficient_at_that_power_factor_microvolt_per_K": {"300 K": 101}}, "gap_of_these_bands_eV": 0.89}, "ground_state": {"method": "r²SCAN", "program": "dft", "energy_above_hull_meV_per_atom": 29, "magnetic_order": "none"}, "notes_on_the_results": {"notes": ["The undoped crystal's own electrons and holes change the coefficient by 10 μV/K or more up to 10¹⁸ per cm³ at 900 K, and the second set's often at heavier doping and lower temperature too. Those values hang on the gap, and on giving electrons and holes the same relaxation time. r²SCAN usually makes a gap too narrow. HSE06 gives these bands a gap of 1.52 eV.", "The bands have a gap of 0.89 eV, against a gap of 0.90 eV without spin–orbit coupling.", "Within 0.3 eV of their top, the valence bands have maxima at Γ (one valley), at Γ (one valley, in one spin–orbit branch, 0.09 eV lower) and at Γ (one valley, 0.21 eV lower). Where the coupling parts the spins, a valley that is named for a point may lie beside it.", "The undoped values hang on the gap, and the coefficient above all on the assumption that electrons and holes have the same relaxation time. At 600 K they hold only for a perfect crystal, since a real one's defects can outnumber so few carriers. At 300 K the gap is too wide for the sums to give them.", "The highest power factor is sought among the dopings of 10¹⁷ to 10²¹ per cm³ that give the coefficient the carriers' own sign, and leave the Fermi level within 0.5 eV of the gap. At 900 K it is still rising at one of those limits. At 300 K its coefficient is under 100 μV/K in size, so the carriers' own conduction of heat would leave a poor thermoelectric.", "The remaining notes are on the crystal's structure and ground state.", "Without spin–orbit coupling, a narrow gap in r²SCAN of a compound of Sb, Te, Hg or Tl can be too wide as well as too narrow."]}, "run_times": {"this_property": ["r²SCAN+SOC single point with band energies, 4 runs (8 atoms, 120 k-points): from 26 s (bands at 32 k-points) to 56 s (bands at 150 k-points) on 16 vCPUs (Intel Xeon), summing to 2.9 min.", "BoltzTraP2, band interpolation and Boltzmann transport (8 atoms, 12 bands, 359 irreducible k-points): 27 s on 4 vCPUs (AMD EPYC).", "BoltzTraP2, band interpolation and search for valleys (8 atoms, 12 bands, 359 irreducible k-points): 21 s on 4 vCPUs (AMD EPYC).", "Together these used 49 vCPU-minutes."]}}